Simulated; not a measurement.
{"formula": "Sc2Au2Al", "space_group": "P4/mbm", "property": "Bader charges", "method": {"name": "r²SCAN, with Bader's analysis of the density", "program": "our DFT code", "known_error": "In our tests on over 100 crystals, our DFT code's and VASP's mean charges of an element differed by 0.01 e in the median, and by about 0.3 e at most, in perchlorates, where our DFT code's match a calculation with all the electrons."}, "notes": ["A Bader charge is not an oxidation state: in a salt it's usually smaller, and in an alloy it also counts how the atoms share the space.", "Our own script averages the atoms' charges, and gives any maximum of the density on a bond between two like atoms of a non-metal or metalloid to those atoms.", "Electrons between the atoms, as in an electride, count as an atom's unless the density has a maximum there.", "The values leave out spin–orbit coupling."], "values": {"mean_charges_e": {"Sc": 1.65, "Au": -1.87, "Al": 0.44}, "mean_basin_volumes_Å3": {"Sc": 10.9, "Au": 28.2, "Al": 18.6}}, "structure": {"cell": {"a": 7.401, "c": 3.544}, "sites": [["Sc", "4g", 0.1665, 0.6665, 0], ["Au", "4h", 0.3647, 0.8647, 0.5], ["Al", "2b", 0, 0, 0.5]], "relaxed_in": "r²SCAN", "starting_structure": "a calculated one from the Alexandria database"}, "ground_state": {"method": "r²SCAN", "program": "our DFT code", "energy_above_hull_meV_per_atom": 74, "magnetic_order": "none"}, "run_times": {"this_property": ["Our DFT code, r²SCAN single point with Bader charges (10 atoms, 448 k-points): 24 s on 4 vCPUs (Intel Xeon)."]}}